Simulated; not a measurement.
{"fragment": "CH3CH2CH3", "formula": "C3H8", "face": "NiAl(100)", "about": "Part of a network of reactions for the thermal atomic layer deposition of NiAl on itself. The slab was cut from the crystal at rev-vdW-DF2's lattice (a = 2.881 Å), and is 8.6 Å thick, with its lowest 57% of atoms held and Al outermost. In rev-vdW-DF2 its surface energy is 26% above that of the lowest face that was tried, (110), at chemical potentials midway between those of the film's equilibria with its two neighbouring solids. In rev-vdW-DF2's tests of this slab with Cl, CO and an adatom, a finer k-mesh than the energies' moved an energy of adsorption by up to 0.02 eV (1.4%), a wider cell (where the site was the same) by 0.007 eV (0.4%), and more held layers by 0.03 eV (1.9%), where the percentages are of those energies' mean size.", "method": "Plane-wave PAW DFT. rev-vdW-DF2 made the structures and vibrations, from starts that learned potentials proposed, and r²SCAN+rVV10, optB88-vdW and RPBE are single points on those structures. optB88-vdW is close kin to rev-vdW-DF2, so their agreement shows little, and RPBE has no dispersion, so it binds large fragments too weakly. A star marks what is adsorbed. Each fragment is alone in its cell on a clean face, where a film that grows is crowded and rough. Energies are electronic, with no zero-point energy unless they say so. The slab is Al48Ni36, with its lowest 48 atoms held, in a cell of 1.00 nm² by 27.5 Å, with a dipole correction. Its k-mesh is 2×2 shifted for structures and 3×3 shifted for energies, which are extrapolated from a Gaussian smearing of 0.2 eV. Each energy had a search for lower electronic states. rev-vdW-DF2's also tested for a magnet, and the other methods have spin only where it found one. Free molecules and solids were relaxed in rev-vdW-DF2 too, in cells and meshes of their own, and each method has one cutoff for them and the slab. Atoms count as bonded within 1.22 times the sum of their covalent radii plus 0.1 Å, and hollows of different stacking aren't told apart. Wavenumbers are with the slab held still, so by the reduced mass the stretch of a bond to one of its atoms is too low, by up to about half where that atom is much the lighter.", "search": "The learned potential PET-MAD relaxed 112 starts, which were made by docking it at random sites. It then tried 64 changes to the lowest. Another learned potential relaxed 144 more starts. DFT relaxed 5 of the proposed structures.", "known_errors": ["Against 9 binding energies of H, O and small molecules on Ru, Rh and Ir, derived from measurements, the mean absolute error was 0.33 eV (29% of the mean size) in rev-vdW-DF2, 0.49 (43%) in r²SCAN+rVV10, 0.33 (29%) in optB88-vdW and 0.29 (25%) in RPBE. In rev-vdW-DF2, all of them were too strong. RPBE's error is mostly that of NH₃ and two alkanes, which it binds too weakly or not at all. In rev-vdW-DF2, 7 differences between them of over 0.2 eV (0.61 on average) were 25% off, and 100% had the right sign. So rev-vdW-DF2 missed our pass mark (0.2 eV and 25%, with differences under 50% off and 85% right in sign). Trends between faces are barely tested. No measured case had a halogen, a precursor or a large ligand, or was on Mo or a compound.", "A random 75 early fragments were searched again, about three times as hard and from another seed. In rev-vdW-DF2 that found a state over 0.1 eV lower (3% of a mean formation energy) in 6 of them, by at most 0.8 eV. The larger ones among them had had about 50 to 65 starts on PET-MAD, where later ones have 112."], "adsorption_energy_eV": {"reaction": "CH3CH2CH3(g) → CH3CH2CH3*", "rev-vdW-DF2": -0.27, "r²SCAN+rVV10": -0.28, "optB88-vdW": -0.33, "RPBE": 0.14, "range": "0.47 eV, 184% of their mean size (0.06 eV without RPBE)", "signs": "differ, but only by RPBE's"}, "formation_energy_eV": {"reaction": "3 CH4(g) → CH3CH2CH3* + 2 H2(g)", "rev-vdW-DF2": 1.06, "r²SCAN+rVV10": 1.23, "optB88-vdW": 1.0, "RPBE": 1.74, "range": "0.74 eV, 59% of their mean size (0.23 eV without RPBE)", "signs": "agree"}, "desorption": {"about": "Whole, by detailed balance with an ideal gas, assuming that every collision sticks with no barrier, on 15 sites a nm². It may react sooner. The adsorbate's atoms vibrate harmonically on a rigid slab, with imaginary modes and those under 50 cm⁻¹ raised to that, which understates the entropy of what is loosely bound.", "°C": [200, 300, 400], "rev-vdW-DF2_zero_point_change_on_adsorbing_eV": -0.01, "free_energy_of_adsorption_at_10_Pa_eV": {"rev-vdW-DF2": [0.77, 0.98, 1.18], "r²SCAN+rVV10": [0.77, 0.98, 1.18], "optB88-vdW": [0.71, 0.92, 1.12]}, "log10_rate_constant_per_s": {"rev-vdW-DF2": [12.3, 12.6, 12.9], "r²SCAN+rVV10": [12.3, 12.6, 12.9], "optB88-vdW": [11.7, 12.1, 12.4], "range": [0.6, 0.5, 0.5]}, "unbound_at_this_structure_or_too_weakly_bound_for_a_rate_in": ["RPBE"]}, "in_rev-vdW-DF2": {"bonded": "no bond to the slab", "bonds_to_the_slab_Å": "none, and the nearest contact is 2.42 Å", "own_bonds_Å": {"C1–C5": 1.52, "C5–C8": 1.52}, "bader_charge_e": -0.08, "bader_charges_e": {"C1": 0.02, "C5": 0.06, "C8": 0.02}, "work_function_eV": {"clean": 4.22, "with_it": 3.96}, "largest_move_of_a_slab_atom_Å": 0.04, "wavenumbers_cm-1": "17 25 41 63 67 92 221 273 362 705 861 871 902 1043 1140 1157 1238 1309 1350 1368 1396 1429 1436 1448 1449 2720 2916 2919 2943 2978 2985 2999 2999", "structure_Å": "C1 0.00 0.00 3.78; H2 0.21 -0.92 3.21; H3 0.78 0.74 3.53; H4 0.10 -0.25 4.85; C5 -1.39 0.53 3.46; H6 -1.58 1.47 4.00; H7 -1.44 0.81 2.38; C8 -2.50 -0.48 3.76; H9 -3.49 -0.08 3.50; H10 -2.35 -1.41 3.19; H11 -2.51 -0.75 4.83"}, "run_times": ["a search for a fragment's poses with the learned potential PET-MAD (95 atoms): 517 s on 16 vCPUs (AMD EPYC).", "relaxations with a learned potential, and not DFT (95 atoms): 21 s on one shared H100.", "rev-vdW-DF2 relaxation of a slab, 6 runs (84 to 95 atoms): 53 to 381 s each on 16 vCPUs (AMD EPYC, Intel Xeon).", "rev-vdW-DF2 single point on a slab, with a search for lower electronic states, 3 runs (84 to 95 atoms): 37 to 256 s each on 16 vCPUs (AMD EPYC, Intel Xeon).", "r²SCAN+rVV10 single point on a slab, with a search for lower electronic states, 2 runs (84 to 95 atoms): 130 to 685 s each on 16 vCPUs (AMD EPYC, Intel Xeon).", "optB88-vdW single point on a slab, with a search for lower electronic states, 2 runs (84 to 95 atoms): 48 to 73 s each on 16 vCPUs (AMD EPYC, Intel Xeon).", "RPBE single point on a slab, with a search for lower electronic states, 2 runs (84 to 95 atoms): 38 to 44 s each on 16 vCPUs (AMD EPYC, Intel Xeon).", "rev-vdW-DF2 force constants of an adsorbate by finite differences in the DFT code, 2 runs (95 atoms): 909 to 1,350 s each on 16 vCPUs (Intel Xeon)."]}